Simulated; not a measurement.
{"material": "amorphous C₇₀Si₃₀ at 2.154 g/cm³", "nominal_atomic_percent": {"C": 70.0, "Si": 30.0}, "how_its_cells_were_made": "Learned potentials (NEPs) cooled 6 melts of about 100 atoms (starting temperature 3700 to 3900 K) at 32 to 130 K/ps, at the stated density. Of several coolings of each, the amorphous one of lowest energy was annealed by the learned potential PET-MAD. The amorphous ones were 3 from NEP89. VASP, in r²SCAN+rVV10 without spin, then relaxed each glass's atoms at 0 K. Springs hindered gas molecules from forming while it was hot. The density is an input. So fast a quench leaves far more dangling bonds than a real film has, and the composition may really crystallise or unmix.", "cells": 3, "density": {"method": "It's an input.", "g_per_cm3": 2.15}, "pressure": {"method": "The static pressure at that density, in r²SCAN+rVV10 by our DFT code.", "known_error": "It was within 1.5 GPa of VASP's in 19 films. It depends on the quench, and isn't a prediction of a deposited film's stress.", "gpa": -1.9}, "thermal_conductivity": {"method": "Calculated by the harmonic theory of Allen and Feldman, in r²SCAN+rVV10 without spin, by our plane-wave PAW DFT code. That relaxed each cell's atoms again at its volume, to 0.003 eV/Å, and found its force constants by perturbation theory, at 500 eV and the k-point (¼, ¼, ¼). They were interpolated to 4×4×4 wavevectors. The long-ranged forces of the Born charges are left out in every cell, where the filled and empty levels at that k-point, which may be a defect's, lie within 0.5 eV, and the levels there are smeared by 0.05 eV. A mode's diffusivity sums its couplings to the others by the heat flux, and we gave that sum's delta function a Gaussian's standard deviation of 1.9 to 2 meV, which is four spacings of the lower half of the modes. The modes have Bose–Einstein statistics, and the structure is frozen at every temperature. Anharmonicity, the long free paths of sound waves, any electrons' heat and a film's interfaces are left out.", "known_error": "It failed its check, and can read far too low. For 17 films of silicon nitride, silicon and carbon at room temperature, it gave a median 0.7 of the measured value, and 0.4 to 1.0 for eight in ten. It told them apart no better than one constant does. Hydrogenated silicon came out at a third of the measured value, and a bulk diamond-like carbon at under a tenth. Three carbon films read 0.8 to 1.5 at room temperature, and 0.4 to 0.9 at 100 K.", "numerical_tests": "In tests on ten networks' cells, more k-points moved the value at 300 K by 1% or less, and the Born charges' forces by up to 3%. Twice the atoms raised silicon's by 11%. VASP's force constants, with our own sum, agreed within about 1% in one cell.", "cautions": ["Some of these results are doubtful; see the notes after them."], "at_300_k_w_per_m_k": 0.988, "its_standard_error_over_the_cells": 0.03, "by_cell_at_300_k_w_per_m_k": {"1": 0.943, "2": 0.988, "3": 1.03}, "thermal_diffusivity_at_300_k_mm2_per_s": 0.595, "by_temperature_w_per_m_k": {"100 K": 0.404, "150 K": 0.625, "200 K": 0.786, "250 K": 0.903, "300 K": 0.988, "400 K": 1.1, "500 K": 1.17, "600 K": 1.21}, "notes_on_the_results": {"cautions": ["In cells 1 and 3, halving or doubling the Gaussian changes the value at 100 K by 12 to 13%."]}}, "minimum_thermal_conductivity": {"method": "Cahill and Pohl's formula, for comparison, with the speeds of sound from Voigt's averages of VASP's r²SCAN+rVV10 elastic constants. For those a learned potential proposed how the ions follow a strain.", "known_error": "For 17 films, the value at 300 K was a median 0.75 of the measured one, and 0.55 to 1.5 for eight in ten. It told them apart no better than one constant does.", "longitudinal_and_transverse_speeds_km_per_s": [9.44, 5.56], "at_300_k_w_per_m_k": 1.4, "at_high_temperature_w_per_m_k": 2.1}, "thermodynamics": {"method": "Our harmonic sums over the same r²SCAN+rVV10 modes of our DFT code, at constant volume.", "known_error": "They weren't checked against measurements. They leave out anharmonicity, expansion, the glass transition and the configurational entropy.", "heat_capacity_j_per_g_k": {"100 K": 0.207, "150 K": 0.373, "200 K": 0.525, "250 K": 0.658, "300 K": 0.772, "400 K": 0.95, "500 K": 1.08, "600 K": 1.17}, "vibrational_entropy_at_300_k_j_per_k_and_mole_of_atoms": 10.3, "zero_point_energy_mev_per_atom": 124.0}, "vibrations": {"method": "Our sums over the same harmonic r²SCAN+rVV10 modes and Allen–Feldman diffusivities of our DFT code, with the cells pooled. A participation ratio is 1 where all atoms share a mode's energy equally.", "known_error": "They weren't checked against measurements. In four cells of various glasses, VASP's wavenumbers agreed within about 5 cm⁻¹ (root mean square). So small a cell describes the lowest band poorly, and overstates a localised mode's participation ratio.", "columns": ["per cent of the modes", "their mean diffusivity in mm²/s", "per cent of the conductivity at 300 K", "their mean participation ratio at Γ"], "by_wavenumber_per_cm": {"0 to 200": [9.8, 1.058, 32.4, 0.31], "200 to 400": [22.0, 0.715, 42.9, 0.38], "400 to 600": [19.5, 0.419, 17.2, 0.37], "600 to 800": [17.3, 0.225, 5.4, 0.28], "800 to 1000": [9.5, 0.175, 1.5, 0.17], "1000 to 1200": [6.8, 0.127, 0.4, 0.16], "1200 to 1400": [8.3, 0.077, 0.2, 0.14], "1400 to 1600": [6.2, 0.054, 0.0, 0.1], "1600 to 1800": [0.1, 0.001, 0.0, 0.06], "1800 to 2000": [0.2, 0.0, 0.0, 0.02], "2000 to 2200": [0.3, 0.0, 0.0, 0.02]}}, "notes_on_the_results": {"remarks": ["3 of the 6 melts ended with crystallites or stacked layers, and are left out.", "The cells that count have small voids, as 2% of their volume lies over 2.5 Å from any atom."]}, "run_times": ["r²SCAN+rVV10 relaxation, perturbation theory and Allen–Feldman sums in our DFT code, 3 runs (100 atoms): 474 to 514 s each on 16 vCPUs (AMD EPYC)."]}